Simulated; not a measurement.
{"property": "how strain changes a hop's barrier", "host": "3C-SiC", "formula": "SiC", "defect": "S on a site of Si paired with a vacancy of Si", "symbol": "S_Si–v_Si", "method": "Plane-wave PAW DFT, in a supercell of 256 sites with one k-point away from Γ, Gaussian smearing of 0.01 eV and no symmetry, at 0 K and without vibrations, dispersion or spin–orbit coupling. The starts are the lowest form and the highest saddle of the lowest path for long-range travel that a search with elastic bands had found in r²SCAN, without strain and with an older build. That path keeps the vacancy within 4.4 Å of the guest. r²SCAN relaxed the atoms to 0.005 eV/Å without strain, and to 0.01 at each strain of the series. The saddle, to twice those forces, came from a minimum-mode search that tested its curvature and order once but not its ends, and was mostly followed by relaxations across that mode and our own Newton steps along it. HSE06 and PBEsol each moved the atoms again, without strain. Each method has its own lattice and elastic constants, and its cutoff's middle is 450 eV in r²SCAN, 390 eV in HSE06 and 390 eV in PBEsol. Each relaxed cell was searched for lower electronic states, with an open shell's net spin held. A strained one starts from the unstrained structure and magnetic order, so another form may come lower under strain. Dipoles come from the stress less the perfect supercell's, averaged over the defect's own symmetry.", "known_error": "This kind missed its check against measurements. The main methods missed five measured migration volumes, all small, by 93% of their mean size on average. Only one was in a host with a gap, germanium, where r²SCAN has the right sign but over twice the size. No saddle's anisotropy was checked. A migration volume can depend on the supercell's size, mostly in oxides and Ge. In r²SCAN a larger supercell changed 13 of 77 migration volumes by over 10% and 0.5 Å³, with a median of 19% among those. Ten of them were among the 32 in oxides, and two among the five in Ge.", "definitions": "Strain and stress are positive in tension. The conventional cell's a lies along x and its b in the plane of x and y, and tensors are listed as xx, yy, zz, yz, xz and xy. The elastic dipole is minus the formation energy's slope in the strain, with the atoms' chemical potentials fixed. The relaxation volume is that energy's slope in the pressure, where 1 Å³ is 6.24 meV/GPa. It's the crystal's change of volume at a fixed number of sites. An atom's listed neighbours are only its nearest, and may leave out bonds that are over about a tenth longer. So these volumes and the series leave out the new site that a vacancy's atom may take elsewhere, which its formation volume and enthalpy would include. The barrier is the saddle's energy over the lowest form's, which needn't lie beside it, and leaves out the defect's formation. The migration dipole is the saddle's less the mean over the lowest form's orientations, and a positive migration volume means that pressure raises the barrier. Under biaxial strain the crystal is a film on the named plane with a free face, and under uniaxial stress a bar along the named direction with free sides, both by linear elasticity. Slopes are for the printed orientation under each equivalent plane or direction. The series takes at each sign the one that lowers the energy most, as if the defect could turn, and does so for the form and the saddle separately, so it gives the easiest copy of this hop, which needn't be enough for long-range travel. The barrier's slopes hold only while a strain splits the lowest form's orientations by less than kT.", "notes": ["This charge needn't be the stable one at a given Fermi level.", "The series changes the barrier by more than the margin at which the search met another saddle on this path. No such rival was strained, so at the larger strains this needn't be the barrier to travel."], "host_crystal": {"space_group": "F-43m", "a_b_c_Å": {"r²SCAN": [4.357, 4.357, 4.357], "HSE06": [4.349, 4.349, 4.349], "PBEsol": [4.356, 4.356, 4.356]}, "volume_per_atom_Å3": {"r²SCAN": 10.34, "HSE06": 10.28, "PBEsol": 10.33}, "bulk_modulus_GPa": {"r²SCAN": 226, "HSE06": 232, "PBEsol": 221}, "elastic_constants_in_r²SCAN_GPa": {"C11": 413, "C12": 133, "C44": 260}, "band_gap_eV": {"r²SCAN": 1.72, "HSE06": 2.22, "PBEsol": 1.24}, "gap_under_pressure_meV_per_GPa": {"r²SCAN": -2.8, "HSE06": -2.6, "PBEsol": -4.0}}, "lowest_form": {"charge": 0, "net_spin_μB": 2, "structure_in_r²SCAN": {"point_group_within_0.04_Å": "m", "in_words": "One S has 1 C at 1.95 Å and 2 Si at 2.20 Å, and lies 0.27 Å from a site of C, which in the perfect crystal has 4 neighbours at a mean 1.89 Å. One C has 3 C at 1.62 to 1.64 Å and 1 S at 1.95 Å, and lies 0.22 Å from a site of Si, which in the perfect crystal has 4 neighbours at a mean 1.89 Å. A site of Si, which in the perfect crystal has 4 neighbours at a mean 1.89 Å, is empty, with 1 S at 1.76 Å and 3 C at 1.98 to 2.08 Å from its middle. The largest moments, in μB, are 0.52 on C, 0.52 on C and 0.19 on C.", "nearest_atoms_Å": ["S -0.04 -0.04 0.58", "C 1.18 1.18 -0.35", "C 2.04 2.04 0.71", "C 2.05 0.11 -1.23", "C 0.11 2.05 -1.23", "C -2.28 -2.28 0.90", "C 0.07 -2.34 -1.43", "C -2.34 0.07 -1.43", "Si 1.13 -1.23 2.01", "Si -1.23 1.13 2.01"]}, "Bader_charges_and_volumes_in_r²SCAN": "S -0.96 e and 19.7 Å³; C +0.01 e and 7.2 Å³; the perfect host's C -2.89 e and 16.4 Å³; the perfect host's Si +2.89 e and 4.2 Å³", "elastic_dipole_eV": {"r²SCAN": [-1.6, -1.6, -4.7, -3.1, -3.1, 1.6], "HSE06": [-2.2, -2.2, -5.6, -3.1, -3.1, 1.6], "PBEsol": [-3.2, -3.2, -5.5, -2.3, -2.3, 1.7]}, "relaxation_volume_Å3": {"r²SCAN": -1.9, "HSE06": -2.3, "PBEsol": -2.9}}, "saddle": {"charge": 0, "net_spin_μB": 2, "structure_in_r²SCAN": {"point_group_within_0.04_Å": "m", "in_words": "One S has 4 C at 1.71 to 1.86 Å, and lies on a site of Si, which in the perfect crystal has 4 neighbours at a mean 1.89 Å. One Si lies between the sites, with 1 C at 1.73 Å and 1 Si at 2.42 Å. A site of Si, which in the perfect crystal has 4 neighbours at a mean 1.89 Å, is empty, with 4 C at 1.91 to 2.08 Å from its middle. A second has the same distances. The largest moments, in μB, are 0.52 on C, 0.52 on C and 0.20 on C.", "nearest_atoms_Å": ["S -0.89 -1.60 0.89", "Si 0.36 0.26 -0.36", "C 0.12 -0.56 1.79", "C -1.79 -0.56 -0.12", "C 0.26 1.99 -0.26", "C -1.91 -2.65 1.91", "C 0.20 -2.64 -0.20", "C 0.35 -0.47 -2.34", "C 2.34 -0.47 -0.35", "C 2.54 1.90 2.01", "C -2.01 1.90 -2.54", "Si 1.44 -1.63 -1.44"]}, "Bader_charges_and_volumes_in_r²SCAN": "S +0.49 e and 10.5 Å³; Si +2.59 e and 5.6 Å³", "elastic_dipole_eV": {"r²SCAN": [-7.8, 12.9, -7.8, -1.4, -5.9, 1.4], "HSE06": [-8.5, 12.8, -8.5, -1.4, -5.7, 1.4], "PBEsol": [-8.4, 10.6, -8.4, -1.2, -5.6, 1.2]}, "relaxation_volume_Å3": {"r²SCAN": -0.6, "HSE06": -1.0, "PBEsol": -1.5}}, "hop": {"largest_moves_between_its_ends": "Si by (2.1, 0.0, 2.1) Å", "barrier_eV": {"r²SCAN": 4.61, "HSE06": 4.73, "PBEsol": 4.49}, "migration_dipole_eV": {"r²SCAN": [-5.1, 15.6, -5.1, -1.4, -5.9, 1.4], "HSE06": [-5.1, 16.1, -5.1, -1.4, -5.7, 1.4], "PBEsol": [-4.5, 14.5, -4.5, -1.2, -5.6, 1.2]}, "migration_volume_Å3": {"r²SCAN": 1.3, "HSE06": 1.3, "PBEsol": 1.4}, "slopes_of_the_barrier": {"meV_per_%_of_biaxial_strain": {"(0 0 1), (1 0 0)": {"r²SCAN": -138, "HSE06": -145, "PBEsol": -132}, "(0 1 0)": {"r²SCAN": 203, "HSE06": 211, "PBEsol": 192}}, "meV_per_%_of_strain_under_uniaxial_stress": {"[1 1 0], [0 1 -1]": {"r²SCAN": -86, "HSE06": -89, "PBEsol": -81}, "[1 -1 0], [0 1 1]": {"r²SCAN": -60, "HSE06": -63, "PBEsol": -59}, "[1 0 -1]": {"r²SCAN": 53, "HSE06": 58, "PBEsol": 49}, "[1 0 1]": {"r²SCAN": 163, "HSE06": 166, "PBEsol": 154}}}, "classical_rates_with_an_assumed_prefactor_of_1e13_per_s": {"at_400_°C": {"log10_of_hops_per_s": {"r²SCAN": -21.5, "HSE06": -22.4, "PBEsol": -20.6}, "factor_at_1_GPa_of_pressure": {"r²SCAN": 0.87, "HSE06": 0.87, "PBEsol": 0.86}, "range_of_the_methods_in_decades": 1.8}, "at_1000_°C": {"log10_of_hops_per_s": {"r²SCAN": -5.3, "HSE06": -5.7, "PBEsol": -4.8}, "factor_at_1_GPa_of_pressure": {"r²SCAN": 0.93, "HSE06": 0.93, "PBEsol": 0.93}, "range_of_the_methods_in_decades": 1.0}}}, "agreement_of_the_methods": "Each of the defect's volumes and slopes has 3 methods. Of the 9 that aren't close to zero, they agree on every sign, and their range is a median 9% of the largest size.", "series_in_r²SCAN": {"hydrostatic_pressure": {"volume_change_%": [-1.5, 0.0, 1.5], "pressure_GPa": [3.5, 0.0, -3.29], "lowest_form": {"change_in_formation_energy_meV": [-47, 0, 33], "mean_distance_from_S_to_its_1_nearest_C_Å": [1.942, 1.95, 1.959], "mean_distance_from_an_empty_site_of_Si_to_its_neighbours_less_any_that_has_left_its_site_Å": [1.952, 1.976, 2.0]}, "saddle": {"change_in_formation_energy_meV": [-22, 0, 5], "mean_distance_from_S_to_its_4_nearest_C_Å": [1.754, 1.763, 1.773], "mean_distance_from_an_empty_site_of_Si_to_its_neighbours_less_any_that_has_left_its_site_Å": [1.984, 2.003, 2.021]}, "barrier_eV": [4.636, 4.611, 4.583]}, "biaxial_strain_on_(0 0 1)_unless_another_is_named": {"strain_%": [-2.0, -1.0, 0.0, 1.0, 2.0], "stress_GPa": [-9.86, -4.76, 0.0, 4.44, 8.59], "volume_change_per_unit_strain": 1.35, "lowest_form": {"plane": ["(0 1 0)", "(0 1 0)", null, "(0 0 1)", "(0 0 1)"], "change_in_formation_energy_meV": [-180, -71, 0, -12, -50], "mean_distance_from_S_to_its_1_nearest_C_Å": [1.93, 1.94, 1.95, 1.948, 1.948], "mean_distance_from_an_empty_site_of_Si_to_its_neighbours_less_any_that_has_left_its_site_Å": [1.935, 1.956, 1.976, 2.0, 2.024]}, "saddle": {"plane": ["(0 1 0)", "(0 1 0)", null, "(0 0 1)", "(0 0 1)"], "change_in_formation_energy_meV": [-560, -260, 0, -122, -282], "mean_distance_from_S_to_its_4_nearest_C_Å": [1.747, 1.755, 1.763, 1.772, 1.78], "mean_distance_from_an_empty_site_of_Si_to_its_neighbours_less_any_that_has_left_its_site_Å": [1.969, 1.985, 2.003, 2.018, 2.034]}, "barrier_eV": [4.23, 4.422, 4.611, 4.501, 4.378]}, "uniaxial_stress_along_[1 1 0]_unless_another_is_named": {"strain_%": [-1.0, 0.0, 1.0], "stress_GPa": [-5.02, 0.0, 4.75], "volume_change_per_unit_strain": 0.72, "lowest_form": {"direction": ["[0 1 1]", null, "[1 1 0]"], "change_in_formation_energy_meV": [-67, 0, -20], "mean_distance_from_S_to_its_1_nearest_C_Å": [1.955, 1.95, 1.957], "mean_distance_from_an_empty_site_of_Si_to_its_neighbours_less_any_that_has_left_its_site_Å": [1.966, 1.976, 1.988]}, "saddle": {"direction": ["[1 0 1]", null, "[1 1 0]"], "change_in_formation_energy_meV": [-194, 0, -76], "mean_distance_from_S_to_its_4_nearest_C_Å": [1.761, 1.763, 1.767], "mean_distance_from_an_empty_site_of_Si_to_its_neighbours_less_any_that_has_left_its_site_Å": [1.992, 2.003, 2.012]}, "barrier_eV": [4.483, 4.611, 4.555]}}, "run_times": ["r²SCAN relaxation and search for lower states of the perfect supercell, in the DFT code (256 atoms): 128 s on 8 vCPUs (AMD EPYC).", "r²SCAN relaxation and search for lower states, in the DFT code (255 atoms): 714 s on 8 vCPUs (AMD EPYC 9755).", "r²SCAN relaxations and searches for lower states under strain of the perfect supercell, in the DFT code, 6 runs (256 atoms): 185 to 572 s each on 8 vCPUs (AMD EPYC).", "r²SCAN relaxations and searches for lower states under strain, in the DFT code (255 atoms): 2,027 s on 8 vCPUs (AMD EPYC 9755).", "r²SCAN saddle search and search for lower states, in the DFT code (255 atoms): 2,297 s on 8 vCPUs (AMD EPYC 9755).", "r²SCAN saddle searches and searches for lower states under strain, in the DFT code (255 atoms): 3,286 s on 8 vCPUs (AMD EPYC 9755).", "HSE06 relaxation and search for lower states of the perfect supercell, in the DFT code (256 atoms): 32 s on one H200.", "HSE06 relaxation and search for lower states, in the DFT code (255 atoms): 31 s on one H100.", "HSE06 saddle search and search for lower states, in the DFT code (255 atoms): 29 s on one H100.", "PBEsol relaxation and search for lower states of the perfect supercell, in the DFT code (256 atoms): 73 s on 8 vCPUs (AMD EPYC).", "PBEsol relaxation and search for lower states, in the DFT code (255 atoms): 268 s on 8 vCPUs (AMD EPYC 9755).", "PBEsol saddle search and search for lower states, in the DFT code (255 atoms): 288 s on 8 vCPUs (AMD EPYC 9755)."]}